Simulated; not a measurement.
{"formula": "CoCuGe", "space_group": "P4/nmm", "property": "orbital make-up of the electronic states", "method": {"name": "r²SCAN, with Löwdin's projections of the states", "program": "our DFT code", "known_error": "In our tests on 61 crystals, our DFT code and VASP agreed within 0.05 eV on a centre and 1 point on a share nine times in ten, but another choice of orbitals often changes a share by 10 to 60% of itself, and typically moves a centre by 0.1 eV, or by 0.3 for an early metal's d and 0.7 for a metal's p."}, "notes": ["Our DFT code projects the states on free atoms' orbitals, made orthogonal by Löwdin's method, and our own script averages over energy, so counts and shares are approximate.", "A shell's centre is the mean energy of the middle 80% of its filled states, over all its element's atoms, and its marks are the means around their 10% and 90% points. Its count includes its share of the bonds, so a formally empty shell has one too.", "Energies are from the Fermi level, and states are counted down to −12 eV, or −17 for Ge 4s and Ge 4p. A shell may have gaps between its marks, so its centre is a mean and needn't be a level. Weight in a distant band can pull a mark far out, and the centre too.", "Densities of states are of both spins, and are converged to about 5%, except beside narrow peaks and in dips. Those at the Fermi level are averaged over about 0.1 eV, so beside a steep edge they take in its tail.", "The rest of the states lies in shells that aren't named, such as most elements' outer s, or in no orbital, as between the atoms. Most metals' empty p shells aren't projected on, so their neighbours' counts and shares take in part of that weight.", "The remaining notes are on the crystal's structure and ground state.", "r²SCAN puts the magnetic metals Cr, Fe and Co too low in energy beside many of their compounds, so one that has been made can seem unstable, most of all where that element is among its competing phases."], "structure": {"origin_choice": 2, "cell": {"a": 3.667, "c": 5.731}, "sites": [["Co", "2a", 0.75, 0.25, 0], ["Cu", "2c", 0.25, 0.25, 0.3236], ["Ge", "2c", 0.25, 0.25, 0.7451]], "relaxed_in": "r²SCAN", "starting_structure": "a calculated one from the Alexandria database"}, "values": {"filled_shells": {"Co 3d": {"electrons_per_atom": 8.0, "centre_eV": -1.54, "lower_mark_eV": -3.9, "upper_mark_eV": -0.4}, "Cu 3d": {"electrons_per_atom": 9.7, "centre_eV": -3.03, "lower_mark_eV": -4.1, "upper_mark_eV": -1.6}, "Ge 4s": {"electrons_per_atom": 1.5, "centre_eV": -9.08, "lower_mark_eV": -10.9, "upper_mark_eV": -3.1}, "Ge 4p": {"electrons_per_atom": 3.1, "centre_eV": -3.78, "lower_mark_eV": -6.2, "upper_mark_eV": -1.0}}, "states_at_the_fermi_level_per_eV_per_atom": 0.31, "mean_states_per_eV_per_atom_in_ranges_from_the_fermi_level": {"−1.5 to 0 eV": 1.35, "−0.3 to 0 eV": 0.69, "0 to 0.3 eV": 0.23, "0 to 1.5 eV": 0.41}, "shares_at_the_fermi_level_percent": {"Co 3d": 61, "Ge 4p": 20, "Cu 3d": 10, "Ge 4s": 4, "the rest": 5}, "states_at_the_fermi_level_per_eV_per_atom_of_its_element": {"Co 3d": 0.56, "Cu 3d": 0.093, "Ge 4s": 0.033, "Ge 4p": 0.19}}, "ground_state": {"method": "r²SCAN", "program": "our DFT code", "energy_above_hull_meV_per_atom": 109, "magnetic_order": "none"}, "notes_on_the_results": {"notes": ["Within 1.5 eV of the Fermi level the density of states, per eV and atom and averaged over about 0.1 eV, is highest (1.88) at −0.50 eV. It stays above half of that from −2.18 to −0.23 eV, which reaches beyond those 1.5 eV. Within 1.5 eV of the Fermi level it is lowest (0.20) at +0.35 eV."]}, "run_times": {"this_property": ["Our DFT code, r²SCAN single point with density of states (6 atoms, 600 k-points, 3,888-point k-mesh for the density of states): 51 s on 4 vCPUs (Intel Xeon)."]}}